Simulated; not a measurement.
{"formula": "ZnIn2Se4", "space_group": "I-4", "property": "lattice thermal conductivity", "of": {"temperature_K": 300}, "method": {"name": "the phonons' Boltzmann equation with three-phonon, four-phonon and isotope scattering, and wave-like tunnelling between branches, on forces from r²SCAN+rVV10", "program": "The DFT code, phono3py 4.13 and FourPhonon 1.3, with our own scripts for the force constants", "known_error": "In our test of r²SCAN near 300 K on 44 crystals that are bonded in three dimensions, it lay typically 13% above single crystals' measured values and 50% above polycrystals', and one in ten was off by a factor of 2."}, "notes": ["The conductivity is a mean over directions, for the perfect lattice as it is at 0 K, whether or not that survives to this temperature.", "The force constants were fitted to the forces in 206 randomly displaced supercells, with Born charges found by perturbation theory with r²SCAN.", "The strongest bonds set the cubic forces' share, which says little of a loosely held atom.", "The carriers' medians are weighted by the heat that each mode carries, and that of the free path needn't be the product of the other two. These medians follow whichever modes still carry the heat, so more scattering can raise them.", "Branches are counted from the lowest at each wavevector.", "The phonons' mesh has 1,690 wavevectors, and a listed mode's share of the heat is that of all its equivalent wavevectors together. The modes nearest Γ also stand for the longer waves that the mesh misses, so their shares, and those of the lowest frequencies, depend on the mesh.", "Tunnelling between branches is in the conductivity, and is left out of the shares of the heat and of the medians.", "The grains' walls are taken to scatter every phonon.", "An element's sites are numbered in the order in which the structure lists them.", "Wavevectors q are in the reciprocal axes of the conventional cell.", "The remaining notes are on the crystal's structure and ground state.", "The gap in r²SCAN+rVV10 is typically 20 to 30% too narrow, by our tests."], "structure": {"cell": {"a": 5.702, "c": 11.535}, "sites": [["Zn", "2a", 0, 0, 0], ["In", "2b", 0, 0, 0.5], ["In", "2c", 0, 0.5, 0.25], ["Se", "8g", 0.2153, 0.2635, 0.8685]], "relaxed_in": "r²SCAN+rVV10", "starting_structure": "a measured one from the Crystallography Open Database"}, "values": {"conductivity_W_per_m_K": 4.9, "conductivity_by_axis_W_per_m_K": {"a": 4.7, "b": 4.7, "c": 5.1}, "isotopically_pure_conductivity_W_per_m_K": 4.9, "conductivity_in_100_nm_grains_W_per_m_K": 2.8, "frequency_below_which_heat_is_carried_in_100_nm_grains_cm-1": {"50%": 41, "90%": 75}, "percent_of_heat_by_the_lowest_three_branches_in_100_nm_grains": 76, "lattice_thermal_diffusivity_mm2_per_s": 3.3, "isochoric_heat_capacity_MJ_per_m3_K": 1.48, "heat_carriers": {"median_free_path_nm": 69, "median_speed_km_per_s": 1.7, "median_lifetime_ps": 36, "percent_of_heat_capacity_that_carries_half_the_heat": 1.4}, "frequency_below_which_heat_is_carried_cm-1": {"50%": 34, "90%": 66}, "percent_of_heat_by_frequency_cm-1": {"0 to 10": 3, "10 to 20": 18, "20 to 30": 17, "30 to 40": 23, "40 to 50": 18, "50 to 60": 8, "60 to 70": 5, "70 to 80": 4, "over 80": 5}, "percent_of_heat_by_branch": {"1": 31, "2": 28, "3": 26, "4": 4, "5": 3, "6": 2, "7 to 21": 6}, "modes_that_carry_the_most_heat": [{"branch": 3, "at": "q = (1/13, 0, 1/5)", "equivalent_wavevectors": 8, "frequency_cm-1": 26, "speed_km_per_s": 3.3, "lifetime_ps": 69, "percent_of_heat": 2.9}, {"branch": 3, "at": "q = (1/13, 0, 0)", "equivalent_wavevectors": 4, "frequency_cm-1": 14, "speed_km_per_s": 3.1, "lifetime_ps": 160, "percent_of_heat": 2.6}, {"branch": 1, "at": "q = (1/13, 0, 0)", "equivalent_wavevectors": 4, "frequency_cm-1": 10, "speed_km_per_s": 2.2, "lifetime_ps": 270, "percent_of_heat": 2.3}, {"branch": 2, "at": "q = (1/13, 0, 0)", "equivalent_wavevectors": 4, "frequency_cm-1": 10, "speed_km_per_s": 2.2, "lifetime_ps": 230, "percent_of_heat": 2.0}, {"branch": 1, "at": "q = (1/13, 0, 1/5)", "equivalent_wavevectors": 8, "frequency_cm-1": 11, "speed_km_per_s": 1.6, "lifetime_ps": 180, "percent_of_heat": 1.8}, {"branch": 3, "at": "q = (1/13, 1/13, 1/5)", "equivalent_wavevectors": 8, "frequency_cm-1": 33, "speed_km_per_s": 3.5, "lifetime_ps": 40, "percent_of_heat": 1.5}, {"branch": 3, "at": "q = (0, 0, 1/5)", "equivalent_wavevectors": 2, "frequency_cm-1": 18, "speed_km_per_s": 3.1, "lifetime_ps": 120, "percent_of_heat": 1.5}, {"branch": 2, "at": "q = (1/13, 0, 1/5)", "equivalent_wavevectors": 8, "frequency_cm-1": 18, "speed_km_per_s": 2.4, "lifetime_ps": 69, "percent_of_heat": 1.4}], "heat_capacity_weighted_anharmonic_linewidth_percent_of_frequency": 0.88, "cubic_forces_at_classical_thermal_displacements_percent_of_harmonic": 19, "four_phonon_percent_of_heat_carrying_phonons_scattering": 10, "tunnelling_percent_of_conductivity": 1}, "ground_state": {"method": "r²SCAN+rVV10", "program": "dft", "energy_above_hull_meV_per_atom": 0, "magnetic_order": "none"}, "notes_on_the_results": {"notes": ["The conductivity would be 12% higher without four-phonon scattering, and 1% lower in the relaxation-time approximation.", "Our own correction for the longest sound waves, which phono3py's mesh samples poorly, gives 9% of the conductivity.", "By the fitted force constants, the lowest optical mode at Γ is 67 cm⁻¹, moving the atoms mostly perpendicular to c, with 47% of its kinetic energy on In (26% on In2 and 22% on In1) and 43% on Se; and the lowest mode of the waves that double the cell, at q = (1/2, 1/2, 0), is 33 cm⁻¹, with 47% of its kinetic energy on In (31% on In2 and 17% on In1) and 44% on Se. Under 40 cm⁻¹ the fit can be off by tens of cm⁻¹, and can hide a weak instability.", "A separate calculation of its harmonic spectrum, by frozen waves, found no imaginary mode at its own wavevectors."]}, "run_times": {"this_property": ["Drawing of randomly displaced supercells: 1 s on 4 vCPUs (Intel Xeon).", "r²SCAN+rVV10 single point, 154 runs: from 8 s (28 atoms, 9 k-points) to 26 s (35 atoms, 12 k-points) on 16 vCPUs (AMD EPYC), summing to 33 min.", "r²SCAN+rVV10 single point, 56 runs: from 16 s (21 atoms, 9 k-points) to 36 s (28 atoms, 2×2×2 k-mesh) on 4 vCPUs (AMD EPYC), summing to 22 min.", "r²SCAN DFPT permittivity and Born charges with their ground state (7 atoms, 128 k-points, further k-points of its own for the field's response): 40 s on 16 vCPUs (AMD EPYC).", "phono3py and FourPhonon, phonon Boltzmann transport with three-phonon scattering and randomly sampled four-phonon processes, after a fit of force constants to given forces (7 atoms, 1,690 three-phonon q-points): 4.4 min on 16 vCPUs (Intel Xeon).", "Together these used 12 vCPU-hours."]}}